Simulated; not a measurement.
{"property": "migration barrier of a dopant or an impurity", "host": "CaF2", "host_structure": "fluorite-type", "guest": "Pt", "defect": "interstitial Pt", "charge": 2, "unpaired_electrons": 0, "choice_of_charge": "A rough first look in r²SCAN tried the charges +2, +1 and 0. This one was taken as the lowest of those over part of the gap. It needn't be the stable one at a given Fermi level.", "definition": "The highest point of the lowest path that was found on which the guest can travel without end in at least one direction, counted from the defect's lowest form (a form is a relaxed local minimum), at a fixed charge and spin. As for diffusion in equilibrium, the path needn't pass through that form, though a guest that starts there has to get out of it first. The guest may take a host atom's site while that atom stays beside it (within 3.3 Å for the lowest form, unless the path has a lower one, and about 4.7 Å on the way, or 0.3 Å more in the larger cell). It leaves out the energy to form the defect, and any trapping at others.", "method": "Plane-wave PAW DFT in our DFT code, on the host's r²SCAN lattice, with the supercell fixed and all atoms free. Forms were relaxed from many starts and joined by climbing-image elastic bands, in r²SCAN at 420 eV, in 81 sites with one mean-value k-point. The search then went on from its low forms and hops in 324 sites with the Γ point. In all it took 127 relaxations and 119 bands in r²SCAN. r²SCAN's barrier is from single points on the deciding structures, at 520 eV with one mean-value k-point. HSE06's adds to each of those the change from r²SCAN to HSE06 in the 81-site cell, where both relaxed the forms and the bands. HSE06 had no search of its own. The barrier has no spin polarisation. Single points at 420 eV, with the searches' k-points, then tested the lowest form and the highest saddle against r²SCAN's triplet and, if that lay under 2.5 eV above, against a start with opposite spins. Warnings about magnetism can come from those. A charged cell has a uniform background, and no correction, which would nearly cancel in a barrier. There is no zero-point, thermal, spin–orbit or added dispersion term.", "known_errors": "Against measured barriers of interstitials, r²SCAN missed 13 in covalent semiconductors, mostly silicon, by 0.11 eV on average (at worst 0.75 too low); 5 of H, Li and He in TiO₂, SnO₂ and In₂O₃ by 0.42 eV on average (at worst 1.15 too low); and 10 loosely measured ones, most in nitrides, by 0.43 eV on average (at worst 1.15 too low). HSE06 did about as well. None was of a halogen or in HfO₂, ZrO₂ or Al₂O₃, and a measured barrier can include trapping or be along a harder direction. The search can miss a lower form or path. A second one, with other random starts and twice the effort, moved 3 of 97 barriers by over 0.1 eV. VASP, on the same structures, came within 0.02 eV of 18 r²SCAN barriers of closed-shell defects in hosts with a gap, on average, and 0.11 at worst.", "migration_barrier_eV": {"r2SCAN": 2.0, "HSE06": 2.03}, "r2SCAN_barrier_is_for_travel": "in all three dimensions", "directions": {"about": "These are r²SCAN's as relaxed, and those by extent count from form A. Directions and planes are in the conventional cell, and stand for their equivalents, which together may span more dimensions than one path does. All but the lowest had a lighter search, and so are upper bounds.", "r2SCAN_barriers_by_extent_of_travel_eV": {"in all three dimensions": 2.0}}, "path": {"about": "Structures and energies here are r²SCAN's as relaxed, before the final single points, and energies count from form A. A letter stands for all of a form's copies by symmetry, and a hop may be taken either way. Up to five of the lowest forms are listed, with those on the path. Other atoms than those named may lie well off their sites.", "forms": {"A": {"r2SCAN_energy_eV": 0.0, "is": "Pt between the sites, with a displaced Ca atom 3.5 Å from it. Nearest to the guest are 4 F at 1.97 Å."}, "B": {"r2SCAN_energy_eV": 0.59, "is": "Pt between the sites. Nearest to the guest are 4 F at 2.00 Å."}, "C": {"r2SCAN_energy_eV": 1.05, "is": "Pt between the sites. Nearest to the guest are 4 F at 1.95 to 2.02 Å."}, "D": {"r2SCAN_energy_eV": 1.2, "is": "Pt between the sites, with a displaced Ca atom 3.1 Å from it. Nearest to the guest are 4 F at 1.94 to 2.00 Å."}, "E": {"r2SCAN_energy_eV": 1.22, "is": "Pt between the sites, with a displaced Ca atom 3.0 Å from it. Nearest to the guest are 4 F at 1.95 to 1.99 Å."}, "F": {"r2SCAN_energy_eV": 1.26, "is": "Pt between the sites. Nearest to the guest are 4 F at 1.96 to 1.98 Å."}, "G": {"r2SCAN_energy_eV": 1.47, "is": "Pt between the sites, with a displaced Ca atom 3.2 Å from it. Nearest to the guest are 4 F at 1.92 to 2.01 Å."}, "H": {"r2SCAN_energy_eV": 1.95, "is": "Pt between the sites, with a displaced F atom 1.9 Å from it. Nearest to the guest are 4 F at 1.91 to 2.02 Å."}}, "hops": [{"hop": 1, "between": ["C", "B"], "largest_moves": "F by 0.9 Å and Pt by 0.7 Å", "r2SCAN_energies_along_it_eV": [1.05, 1.09, 1.21, 0.73, 0.59]}, {"hop": 2, "between": ["A", "C"], "largest_moves": "Ca by 1.6 Å, F by 1.1 Å and Pt by 0.8 Å", "r2SCAN_energies_along_it_eV": [0.0, 0.16, 0.25, 0.58, 1.24, 1.09, 1.05]}, {"hop": 3, "between": ["A", "D"], "largest_moves": "F by 2.3 Å, F by 2.3 Å, F by 2.1 Å, F by 2.0 Å, F by 1.1 Å and Pt by 1.0 Å", "r2SCAN_energies_along_it_eV": [0.0, 0.34, 1.12, 1.11, 1.25, 1.45, 1.55, 1.59, 1.88, 1.2]}, {"hop": 4, "between": ["D", "G"], "largest_moves": "F by 1.4 Å, F by 1.3 Å, F by 1.1 Å and F by 1.0 Å", "r2SCAN_energies_along_it_eV": [1.2, 1.29, 1.48, 1.51, 1.48, 1.47]}, {"hop": 5, "between": ["H", "G"], "largest_moves": "Ca by 1.6 Å and Pt by 0.5 Å", "r2SCAN_energies_along_it_eV": [1.95, 1.98, 1.89, 1.91, 1.87, 1.68, 1.5, 1.47]}, {"hop": 6, "between": ["H", "H"], "largest_moves": "F by 1.6 Å, F by 1.6 Å and Pt by 0.8 Å", "r2SCAN_energies_along_it_eV": [1.95, 1.99, 2.0, 1.99, 1.97, 1.95], "is_the_highest": true}], "a_sequence_of_hops_that_repeats": [1, 2, 3, 4, 5, 6, 5, 4, 3, 2, 1], "at_the_highest_saddle": "Nearest to the guest are 4 F at 1.92 to 2.00 Å."}, "r2SCAN_as_relaxed_by_sites_in_the_supercell_eV": {"81": 2.26, "324": 2.0, "81, for the larger cell's form and saddle": 2.23}, "structures": {"about": "The cells are the host's r²SCAN ones. The atoms are those within 4.5 Å of the guest, in Å from it, as r²SCAN relaxed them. The saddle needn't lie beside the lowest form.", "space_group": "Fm-3m (225)", "conventional_cell_ang": [[5.439, 0.0, 0.0], [0.0, 5.439, 0.0], [0.0, 0.0, 5.439]], "supercell_ang": [[0.0, 0.0, 16.316], [16.316, 0.0, 0.0], [0.0, 16.316, 0.0]], "lowest_form": ["Pt 0.00 0.00 0.00", "F -1.39 1.39 -0.10", "F 1.39 1.39 -0.10", "F -1.39 -1.39 -0.10", "F 1.39 -1.39 -0.10", "Ca 2.84 0.00 -1.59", "Ca 0.00 2.84 -1.59", "Ca 0.00 -2.84 -1.59", "Ca -2.84 0.00 -1.59", "F 1.44 1.44 2.68", "F 1.44 -1.44 2.68", "F -1.44 1.44 2.68", "F -1.44 -1.44 2.68", "F 1.38 1.38 -2.81", "F 1.37 -1.38 -2.81", "F -1.38 -1.38 -2.81", "F -1.38 1.38 -2.81", "Ca 0.00 0.00 3.46", "Ca 2.78 2.78 1.27", "Ca 2.78 -2.78 1.27", "Ca -2.78 2.78 1.27", "Ca -2.78 -2.78 1.27", "Ca 0.00 0.00 -4.20", "F 4.05 1.37 -0.15", "F 4.05 -1.37 -0.15", "F 1.37 -4.06 -0.15", "F 1.37 4.06 -0.15", "F -1.37 4.06 -0.15", "F -4.06 -1.37 -0.15", "F -1.37 -4.06 -0.15", "F -4.06 1.37 -0.15"], "highest_saddle": ["Pt 0.00 0.00 0.00", "F -1.07 0.30 1.56", "F -1.07 -1.56 -0.30", "F 0.78 1.81 0.31", "F 0.78 -0.31 -1.81", "Ca -1.28 1.54 -1.55", "Ca -0.86 -2.10 2.10", "Ca 2.13 0.87 2.07", "Ca 2.13 -2.07 -0.88", "F -2.19 2.31 0.27", "F -2.19 -0.27 -2.31", "F 3.14 -0.55 0.55", "F 0.67 -0.62 3.17", "F 0.67 -3.17 0.62", "F 0.50 2.39 -2.39", "F 0.59 2.20 3.12", "F 0.59 -3.12 -2.20", "F 3.31 2.21 0.56", "F 3.31 -0.56 -2.22", "F -2.26 -0.65 3.33", "F -2.26 -3.33 0.65", "Ca -3.55 0.91 1.97", "Ca -3.55 -1.97 -0.92", "Ca -0.87 3.61 1.90", "Ca -0.87 -1.91 -3.61", "Ca 2.00 3.63 -0.92", "Ca 2.00 0.92 -3.63", "F -2.16 2.22 3.20", "F -2.16 -3.20 -2.22", "F 3.25 2.20 -2.20"]}, "warnings_in_any_run_including_those_set_aside": {"cutoff_below_recommended": "The cutoff of 420 eV is below the recommended 500 eV.", "changed_orbitals": "An atom's p, d or f electrons moved to other orbitals or atoms between two SCF runs.", "neb_electronic_states": "The barrier may be based on energies from two different electronic states.", "neb_end_point": "The first end point is at least 0.366 eV higher than another geometry on the same side of the energy maximum, so the barrier from this end point is underestimated.", "barrier_in_doubt": "The path is highest at an end point, so it has no barrier, to the accuracy of force_tolerance.", "lost_moment": "An atom or the cell lost its initial magnetic moment."}, "run_times": ["a first look at one charge, with several r²SCAN relaxations side by side, in our DFT code (82 atoms): 282 s on 16 vCPUs (AMD EPYC).", "a stretch of the search, which is many r²SCAN relaxations and elastic bands, in our DFT code, 4 runs (82 to 325 atoms): 1,337 to 6,566 s each on 16 vCPUs (AMD EPYC).", "r²SCAN single point, in our DFT code, 2 runs (82 atoms): 20 to 21 s each on 16 vCPUs (AMD EPYC).", "r²SCAN single point, at the higher cutoff and on the finer mesh, in our DFT code, 5 runs (325 atoms): 133 to 221 s each on 16 vCPUs (AMD EPYC).", "relaxations in r²SCAN and then in HSE06, in our DFT code (82 atoms): 101 s on 16 vCPUs (AMD EPYC).", "elastic bands in r²SCAN and then in HSE06, with their ends' relaxations, in our DFT code, 4 runs (82 atoms): 428 to 483 s each on 16 vCPUs (AMD EPYC).", "HSE06 single point, in our DFT code (82 atoms): 61 s on 16 vCPUs (AMD EPYC).", "r²SCAN single points that test a closed shell against spin-polarised states, in our DFT code, 2 runs (82 to 325 atoms): 57 to 751 s each on 16 vCPUs (AMD EPYC).", "r²SCAN and HSE06 single points that test a closed shell against spin-polarised states, in our DFT code (82 atoms): 197 s on 16 vCPUs (AMD EPYC)."]}